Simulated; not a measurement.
{"formula": "Zr2TiN2", "space_group": "C2/m", "property": "orbital make-up of the electronic states", "method": {"name": "r²SCAN, with Löwdin's projections of the states", "program": "our DFT code", "known_error": "In our tests on 61 crystals, our DFT code and VASP agreed within 0.05 eV on a centre and 1 point on a share nine times in ten, but another choice of orbitals often changes a share by 10 to 60% of itself, and typically moves a centre by 0.1 eV, or by 0.3 for an early metal's d and 0.7 for a metal's p."}, "notes": ["Our DFT code projects the states on free atoms' orbitals, made orthogonal by Löwdin's method, and our own script averages over energy, so counts and shares are approximate.", "A shell's centre is the mean energy of the middle 80% of its filled states, over all its element's atoms, and its marks are the means around their 10% and 90% points. Its count includes its share of the bonds, so a formally empty shell has one too.", "What a shell has below the lowest energy that is counted, as in the 2s bands of N, O and F, is left out, so its count can be short.", "Energies are from the Fermi level, and states are counted down to −12 eV. A shell may have gaps between its marks, so its centre is a mean and needn't be a level. Weight in a distant band can pull a mark far out, and the centre too.", "Densities of states are of both spins, and are converged to about 5%, except beside narrow peaks and in dips. Those at the Fermi level are averaged over about 0.1 eV, so beside a steep edge they take in its tail.", "The rest of the states lies in shells that aren't named, such as most elements' outer s, or in no orbital, as between the atoms. Most metals' empty p shells aren't projected on, so their neighbours' counts and shares take in part of that weight."], "values": {"filled_shells": {"Zr 4d": {"electrons_per_atom": 2.7, "centre_eV": -2.95, "lower_mark_eV": -6.0, "upper_mark_eV": -0.5}, "Ti 3d": {"electrons_per_atom": 2.7, "centre_eV": -2.19, "lower_mark_eV": -5.6, "upper_mark_eV": -0.3}, "N 2p": {"electrons_per_atom": 4.1, "centre_eV": -5.1, "lower_mark_eV": -6.3, "upper_mark_eV": -3.9}}, "states_at_the_fermi_level_per_eV_per_atom": 0.35, "mean_states_per_eV_per_atom_in_ranges_from_the_fermi_level": {"−1.5 to 0 eV": 0.53, "−0.3 to 0 eV": 0.45, "0 to 0.3 eV": 0.37, "0 to 1.5 eV": 0.45}, "shares_at_the_fermi_level_percent": {"Zr 4d": 52, "Ti 3d": 36, "N 2p": 7, "the rest": 5}, "states_at_the_fermi_level_per_eV_per_atom_of_its_element": {"Zr 4d": 0.46, "Ti 3d": 0.63, "N 2p": 0.062}}, "structure": {"cell": {"a": 10.166, "b": 4.685, "c": 6.212, "beta": 114.15}, "sites": [["Zr", "4i", 0.0176, 0, 0.2626], ["Zr", "4i", 0.3267, 0, 0.8972], ["Ti", "4i", 0.3529, 0, 0.3955], ["N", "4i", 0.172, 0, 0.0894], ["N", "4i", 0.4938, 0, 0.7423]], "relaxed_in": "r²SCAN", "starting_structure": "a calculated one from the Alexandria database"}, "ground_state": {"method": "r²SCAN", "program": "our DFT code", "energy_above_hull_meV_per_atom": 9, "magnetic_order": "none"}, "notes_on_the_results": {"notes": ["Within 1.5 eV of the Fermi level the density of states, per eV and atom and averaged over about 0.1 eV, is highest (0.71) at −1.30 eV. It stays above half of that from −1.98 to −0.03 eV, which reaches beyond those 1.5 eV. Within 1.5 eV of the Fermi level it is lowest (0.33) at +0.05 eV."]}, "run_times": {"this_property": ["Our DFT code, r²SCAN single point with density of states (10 atoms, 486 k-points, 3,072-point k-mesh for the density of states): 37 s on 16 vCPUs (AMD EPYC)."]}}